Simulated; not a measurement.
{"material": "Hf0.5Zr0.5O2 with Y on 3.12% of the cation sites and F on 1.56% of the anion sites, stress-free", "series": ["Hf0.5Zr0.5O2 with 1 X on cation sites and 1 F on anion sites, in a cell of 32 formula units, stress-free: the element X changes", "Fluorite oxides with 1 Y on cation sites and 1 F on anion sites, in a cell of 32 formula units, stress-free: the host changes", "Hf0.5Zr0.5O2 with 1 Y on cation sites and 1 X on anion sites, in a cell of 32 formula units, stress-free: the element X changes", "Hf0.5Zr0.5O2 with n Y on cation sites and n F on anion sites, in a cell of 32 formula units, stress-free: the number n changes"], "method": "Plane-wave PAW DFT in our DFT code, with static nuclei, in a neutral periodic cell of 32 formula units, Zr16Hf15YO63F. Structures were searched with the learned potential PET-MAD, which also proposed the steps, and relaxed on r²SCAN+rVV10's forces at the k-point (¼, ¼, ¼). Values in r²SCAN, PBEsol and LDA are each relaxed again in that functional, on its own lattice, and HSE06's are single points on the r²SCAN+rVV10 structures. Energies, gaps and charges are taken on four k-points that include Γ, after a search for lower electronic states, which also tries spin in the main method, and in the others if the gap is narrow. A gap is between the last filled and the first empty level there, a defect's included. The smooth cutoff is centred at 570 eV, or 510 eV in HSE06. The cell's edges are free and its angles held, but for the monoclinic phase's own. The polar phase's long axis is a, its polar and spacer layers alternate along b, and its polar axis is c. Space groups are those of the pure oxides. Each phase was tested for a plateau by relaxing its atoms further, towards 0.001 eV/Å, and then its cell if they moved, and any fall of over 0.5 meV per formula unit was kept. The cations are in one fixed quasi-random arrangement. Coordinations are Hoppe's effective ones, with their weighted bond lengths. PET-MAD tried each compensating vacancy or guest anion on each site in turn, separately in each stress-free phase. The search for the tetragonal phase leans against forms in which Hf and Zr lose their eighth bond, and of two searches for a sevenfold phase, one that keeps it whole is preferred to one that half collapses. Two cells' levels are lined up by the mean electrostatic potential at their O atoms. There is no vibrational, surface or interface energy.", "known_errors": ["The checks against measurements give mean differences, for r²SCAN+rVV10 unless another method is named. Our marks were set beforehand. A value's is in brackets, and changes between compositions or stresses have to be within 50% of their size, with 80% going the right way.", "The polar phase's lattice constants, against measured ones of HfO2 with Ce, Y or Zr and of ZrO2: 0.6% off on 16 values (mark 1%). This met our marks.", "The HSE06 gap, against a film of Hf0.5Zr0.5O2: 6% too high on 1 value (mark 10%). This met our marks.", "The tetragonal phase's energy over the monoclinic's at 0 K, against the heats of that change in hot HfO2 and ZrO2: 28% too high on 2 values (mark 30%); the change is 98% off. This missed our marks.", "Whether the dopants with which one lab found a high remanent polarisation (Y, La, Sr, Ba, Nd, Sm and Er) favour polar over monoclinic HfO2, at 6.25%, more than those with a low one (Al, Ga, In, Mg, Co and Ni): 42 of 42 pairs go the right way. This met our marks. The order within either group wasn't tested.", "Which way HfO2's phases move with more Y, Sr, Ba, Mg or Ce, against experiment: 5 of 6 go the right way. This met our marks. The wrong one is Mg's.", "Other dopants weren't checked, nor the effects of vacancies or strain.", "VASP's r²SCAN+rVV10 differs by 6% on 23 energies (of 36 meV per formula unit on average).", "In undoped crystals, on 33 energies (of 47 meV per formula unit on average), the differences from the RPA are 6% for r²SCAN+rVV10, 33% for r²SCAN, 13% for PBEsol, 35% for LDA and 50% for HSE06.", "A doped cell's stress-free phases are searched twice, the second time harder. So a lower form may remain.", "Another quasi-random arrangement of the dopants changed 84 energies between phases by 24% on average, and 28 meV per formula unit at most."], "doubts": ["Some of these results are doubtful; see the notes after them."], "energy_over_the_polar_phase_meV_per_formula_unit": {"monoclinic (P2₁/c)": {"r²SCAN+rVV10": -35.6, "r²SCAN": -52.3, "PBEsol": -53.2, "LDA": -40.8, "HSE06": -62.7, "methods_agree_on_the_sign": "yes"}, "antipolar orthorhombic (Pbca)": {"r²SCAN+rVV10": -15.1, "r²SCAN": -11.4, "PBEsol": -12.3, "LDA": -14.2, "HSE06": -8.8, "methods_agree_on_the_sign": "yes"}, "tetragonal (P4₂/nmc)": {"r²SCAN+rVV10": 52.3, "r²SCAN": 54.9, "PBEsol": 49.2, "LDA": 37.3, "HSE06": 53.4, "methods_agree_on_the_sign": "yes"}, "non-polar orthorhombic (Pbcn)": {"r²SCAN+rVV10": 93.5, "r²SCAN": 53.1, "PBEsol": 90.1, "HSE06": 27.9, "methods_agree_on_the_sign": "yes among these, but there is no value in LDA"}}, "lowest_of_these": {"r²SCAN+rVV10": "monoclinic", "r²SCAN": "monoclinic", "PBEsol": "monoclinic", "LDA": "monoclinic", "HSE06": "monoclinic"}, "changes": {"from": "Hf0.5Zr0.5O2, stress-free", "the monoclinic (P2₁/c) phase's energy over the polar phase's, in meV per formula unit": {"r²SCAN+rVV10": 3.3, "r²SCAN": 3.4, "PBEsol": 3.2, "LDA": 3.4, "HSE06": 2.9, "methods_agree_on_the_sign": "yes"}, "the antipolar orthorhombic (Pbca) phase's energy over the polar phase's, in meV per formula unit": {"r²SCAN+rVV10": 1.7, "r²SCAN": 1.6, "PBEsol": 1.7, "LDA": 1.7, "HSE06": 1.7, "methods_agree_on_the_sign": "too close to tell"}, "the tetragonal (P4₂/nmc) phase's energy over the polar phase's, in meV per formula unit": {"r²SCAN+rVV10": -1.6, "r²SCAN": -1.5, "PBEsol": -1.3, "LDA": -1.9, "HSE06": -0.8, "methods_agree_on_the_sign": "too close to tell"}, "the non-polar orthorhombic (Pbcn) phase's energy over the polar phase's, in meV per formula unit": {"r²SCAN+rVV10": 5.2, "r²SCAN": 6.6, "PBEsol": 4.6, "HSE06": 8.4, "methods_agree_on_the_sign": "yes among these, but there is no value in LDA"}, "the polar phase's gap, in eV": {"r²SCAN+rVV10": -0.01, "r²SCAN": -0.01, "PBEsol": -0.01, "LDA": -0.01, "HSE06": -0.02, "methods_agree_on_the_sign": "too close to tell"}, "the polar phase's last filled and first empty levels, in eV": {"HSE06": [-0.01, -0.02]}}, "phases": {"polar orthorhombic (Pca2₁)": {"search": "PET-MAD relaxed 91 starts, of which 91 kept this phase, and r²SCAN+rVV10 refined 8.", "r²SCAN+rVV10": {"a_b_c_A": [5.259, 5.05, 5.076], "volume_per_cation_site_A3": 33.7, "by_element": {"Y": {"coordination": 6.9, "bond_A": 2.246, "bader_charge_e": 2.26}, "Hf": {"coordination": 6.8, "bond_A": 2.133, "bader_charge_e": 2.73}, "Zr": {"coordination": 6.7, "bond_A": 2.146, "bader_charge_e": 2.69}, "O": {"coordination": 3.4, "bond_A": 2.14, "bader_charge_e": -1.36}, "F": {"coordination": 3.0, "bond_A": 2.209, "bader_charge_e": -0.82}}, "mean_anion_shifts_from_fluorite_A": {"tetragonal_along_a": 0.354, "polar_along_c": 0.285, "antipolar_along_c": 0.282}, "rms_shift_from_the_pure_phase_A": 0.05}, "r²SCAN": {"a_b_c_A": [5.275, 5.061, 5.092]}, "PBEsol": {"a_b_c_A": [5.25, 5.044, 5.07]}, "LDA": {"a_b_c_A": [5.205, 5.007, 5.027]}, "gap_eV": {"r²SCAN+rVV10": 4.57, "r²SCAN": 4.57, "PBEsol": 4.02, "LDA": 4.04, "HSE06": 5.7}, "lowest_sites_found": [{"what": "F", "bonded_sites": ["Hf", "Y", "Zr"], "nearest_dopant_A": 2.0}]}, "monoclinic (P2₁/c)": {"search": "PET-MAD relaxed 91 starts, of which 91 kept this phase, and r²SCAN+rVV10 refined 10.", "r²SCAN+rVV10": {"a_b_c_A": [5.287, 5.123, 5.213], "angles_deg": [90.0, 90.0, 99.1], "volume_per_cation_site_A3": 34.86, "by_element": {"Y": {"coordination": 6.9, "bond_A": 2.241, "bader_charge_e": 2.25}, "Hf": {"coordination": 6.7, "bond_A": 2.128, "bader_charge_e": 2.72}, "Zr": {"coordination": 6.7, "bond_A": 2.141, "bader_charge_e": 2.68}, "O": {"coordination": 3.4, "bond_A": 2.137, "bader_charge_e": -1.35}, "F": {"coordination": 2.9, "bond_A": 2.193, "bader_charge_e": -0.81}}}, "r²SCAN": {"a_b_c_A": [5.323, 5.147, 5.209], "angles_deg": [90.0, 90.0, 99.4]}, "PBEsol": {"a_b_c_A": [5.294, 5.126, 5.199], "angles_deg": [90.0, 90.0, 99.5]}, "LDA": {"a_b_c_A": [5.24, 5.081, 5.166], "angles_deg": [90.0, 90.0, 99.5]}, "gap_eV": {"r²SCAN+rVV10": 4.33, "r²SCAN": 4.33, "PBEsol": 3.75, "LDA": 3.76, "HSE06": 5.42}, "last_filled_and_first_empty_levels'_shifts_from_the_polar_phase_eV": {"HSE06": [0.01, -0.27]}, "lowest_sites_found": [{"what": "F", "bonded_sites": ["Hf", "Y", "Zr"], "nearest_dopant_A": 2.0}]}, "antipolar orthorhombic (Pbca)": {"search": "PET-MAD relaxed 91 starts, of which 91 kept this phase, and r²SCAN+rVV10 refined 11.", "r²SCAN+rVV10": {"a_b_c_A": [5.247, 5.023, 5.079], "volume_per_cation_site_A3": 33.47, "by_element": {"Y": {"coordination": 7.0, "bond_A": 2.247, "bader_charge_e": 2.26}, "Hf": {"coordination": 6.9, "bond_A": 2.135, "bader_charge_e": 2.73}, "Zr": {"coordination": 6.8, "bond_A": 2.149, "bader_charge_e": 2.69}, "O": {"coordination": 3.4, "bond_A": 2.142, "bader_charge_e": -1.36}, "F": {"coordination": 3.0, "bond_A": 2.217, "bader_charge_e": -0.82}}}, "r²SCAN": {"a_b_c_A": [5.257, 5.036, 5.094]}, "PBEsol": {"a_b_c_A": [5.24, 5.017, 5.072]}, "LDA": {"a_b_c_A": [5.201, 4.978, 5.029]}, "gap_eV": {"r²SCAN+rVV10": 4.52, "r²SCAN": 4.5, "PBEsol": 3.97, "LDA": 3.99, "HSE06": 5.67}, "last_filled_and_first_empty_levels'_shifts_from_the_polar_phase_eV": {"HSE06": [-0.12, -0.16]}, "lowest_sites_found": [{"what": "F", "bonded_sites": ["Hf", "Hf", "Y"], "nearest_dopant_A": 2.0}]}, "tetragonal (P4₂/nmc)": {"search": "PET-MAD relaxed 91 starts, of which 91 kept this phase, and r²SCAN+rVV10 refined 14.", "r²SCAN+rVV10": {"a_b_c_A": [5.198, 5.074, 5.076], "volume_per_cation_site_A3": 33.47, "by_element": {"Y": {"coordination": 7.5, "bond_A": 2.276, "bader_charge_e": 2.27}, "Hf": {"coordination": 6.5, "bond_A": 2.138, "bader_charge_e": 2.74}, "Zr": {"coordination": 6.7, "bond_A": 2.154, "bader_charge_e": 2.7}, "O": {"coordination": 3.3, "bond_A": 2.148, "bader_charge_e": -1.36}, "F": {"coordination": 3.3, "bond_A": 2.257, "bader_charge_e": -0.82}}, "rms_shift_from_the_pure_phase_A": 0.06, "share_of_Hf_and_Zr_with_eight_bonds_of_those_that_vacancies_allow": 1}, "r²SCAN": {"a_b_c_A": [5.223, 5.086, 5.088]}, "PBEsol": {"a_b_c_A": [5.181, 5.067, 5.068]}, "LDA": {"a_b_c_A": [5.113, 5.027, 5.029]}, "gap_eV": {"r²SCAN+rVV10": 4.79, "r²SCAN": 4.81, "PBEsol": 4.2, "LDA": 4.13, "HSE06": 5.92}, "last_filled_and_first_empty_levels'_shifts_from_the_polar_phase_eV": {"HSE06": [-0.15, 0.06]}, "lowest_sites_found": [{"what": "F", "bonded_sites": ["Hf", "Hf", "Y", "Zr"], "nearest_dopant_A": 2.1}]}, "non-polar orthorhombic (Pbcn)": {"search": "PET-MAD relaxed 91 starts, of which 91 kept this phase, and r²SCAN+rVV10 refined 14.", "r²SCAN+rVV10": {"a_b_c_A": [5.677, 4.975, 5.207], "volume_per_cation_site_A3": 36.76, "by_element": {"Y": {"coordination": 5.9, "bond_A": 2.222, "bader_charge_e": 2.28}, "Hf": {"coordination": 5.8, "bond_A": 2.081, "bader_charge_e": 2.74}, "Zr": {"coordination": 5.8, "bond_A": 2.095, "bader_charge_e": 2.7}, "O": {"coordination": 2.9, "bond_A": 2.09, "bader_charge_e": -1.36}, "F": {"coordination": 3.0, "bond_A": 2.211, "bader_charge_e": -0.82}}}, "r²SCAN": {"a_b_c_A": [5.731, 4.962, 5.236]}, "PBEsol": {"a_b_c_A": [5.69, 4.962, 5.206]}, "gap_eV": {"r²SCAN+rVV10": 5.08, "r²SCAN": 5.03, "PBEsol": 4.5, "HSE06": 6.22}, "last_filled_and_first_empty_levels'_shifts_from_the_polar_phase_eV": {"HSE06": [-0.33, 0.18]}, "lowest_sites_found": [{"what": "F", "bonded_sites": ["Hf", "Y", "Zr"], "nearest_dopant_A": 2.0}]}}, "r²SCAN+rVV10_structure_of_the_polar_phase": {"cell_A": [[10.517, 0.0, 0.0], [0.0, 10.101, 0.0], [0.0, 0.0, 10.153]], "fractional_positions": {"Y": "0.0165 0.0148 0.0044", "Hf": "0.0164 0.0093 0.5000; 0.9841 0.2406 0.7495; 0.0176 0.5075 0.4980; 0.9844 0.7416 0.2521; 0.2660 0.2416 0.5005; 0.2678 0.7420 0.4999; 0.4835 0.2425 0.2504; 0.4843 0.2403 0.7500; 0.5140 0.5069 0.0009; 0.5160 0.5083 0.5005; 0.4835 0.7418 0.2505; 0.7344 0.0099 0.7491; 0.7652 0.2420 0.0001; 0.7660 0.2409 0.5007; 0.7576 0.7358 0.0028", "Zr": "0.9849 0.2438 0.2519; 0.0140 0.5092 0.0000; 0.9867 0.7351 0.7396; 0.2349 0.0086 0.2525; 0.2342 0.0092 0.7492; 0.2663 0.2418 0.9988; 0.2351 0.5099 0.2490; 0.2347 0.5067 0.7505; 0.2662 0.7424 0.9993; 0.5165 0.0087 0.0002; 0.5162 0.0098 0.4990; 0.4848 0.7416 0.7495; 0.7357 0.0109 0.2484; 0.7341 0.5078 0.2519; 0.7337 0.5060 0.7503; 0.7648 0.7427 0.5004", "O": "0.1370 0.1497 0.1304; 0.1166 0.1454 0.3780; 0.1320 0.1445 0.6237; 0.1232 0.1543 0.8707; 0.0650 0.4140 0.1824; 0.1828 0.4096 0.4311; 0.0650 0.4105 0.6799; 0.1849 0.4145 0.9344; 0.1328 0.6474 0.1253; 0.1172 0.6459 0.3759; 0.1343 0.6438 0.6228; 0.1128 0.6448 0.8734; 0.0705 0.9086 0.1944; 0.1860 0.9125 0.4385; 0.0635 0.9106 0.6826; 0.1877 0.9067 0.9251; 0.3854 0.1069 0.1256; 0.3672 0.1088 0.3759; 0.3841 0.1074 0.6247; 0.3691 0.1049 0.8746; 0.3182 0.3419 0.1810; 0.4325 0.3417 0.4306; 0.3155 0.3383 0.6809; 0.4339 0.3409 0.9278; 0.3852 0.6062 0.1255; 0.3671 0.6070 0.3755; 0.3837 0.6051 0.6241; 0.3660 0.6056 0.8753; 0.3194 0.8406 0.1806; 0.4339 0.8409 0.4289; 0.3172 0.8392 0.6789; 0.4376 0.8390 0.9309; 0.6322 0.1472 0.1250; 0.6172 0.1470 0.3751; 0.6339 0.1456 0.6255; 0.6165 0.1440 0.8747; 0.5652 0.4107 0.1805; 0.6828 0.4102 0.4324; 0.5646 0.4094 0.6803; 0.6825 0.4106 0.9321; 0.6321 0.6449 0.1268; 0.6149 0.6454 0.3767; 0.6340 0.6430 0.6266; 0.6140 0.6427 0.8781; 0.5693 0.9088 0.1806; 0.6847 0.9115 0.4305; 0.5675 0.9109 0.6804; 0.6906 0.9092 0.9299; 0.8775 0.1154 0.1304; 0.8673 0.1060 0.3780; 0.8834 0.1048 0.6248; 0.8622 0.1108 0.8715; 0.8169 0.3458 0.1775; 0.9312 0.3417 0.4313; 0.8158 0.3388 0.6797; 0.9330 0.3412 0.9285; 0.8823 0.6102 0.1236; 0.8673 0.6068 0.3747; 0.8842 0.6027 0.6221; 0.8632 0.6107 0.8739; 0.8214 0.8445 0.1726; 0.9340 0.8396 0.4324; 0.8172 0.8391 0.6836", "F": "0.9339 0.8306 0.9284"}}, "notes_on_the_results": {"doubts": ["In LDA, the Pbcn phase relaxed to a structure nearer to the polar phase. It ended 0.05 Å rms from the pure polar phase, with 0 atoms over 0.7 Å from its sites, and 2% of the way to another variant of it."]}, "run_times": ["one phase's search with PET-MAD, and its r²SCAN+rVV10 relaxations in our DFT code, 10 runs (96 atoms): 339 to 1,790 s each on 8 vCPUs (AMD EPYC, AMD EPYC 9755, Intel Xeon).", "tighter r²SCAN+rVV10 relaxations of the phases in our DFT code, 5 runs (96 atoms): 61 to 85 s each on 8 vCPUs (AMD EPYC 9755, Intel Xeon 6975P-C).", "r²SCAN+rVV10 single points in our DFT code, with a search for lower electronic states and Bader charges (96 atoms): 1,707 s on 8 vCPUs (AMD EPYC 9755).", "the phases, bands and saddle relaxed again in r²SCAN, in our DFT code, with steps from PET-MAD (96 atoms): 1,654 s on 8 vCPUs (AMD EPYC 9755).", "tighter r²SCAN relaxations of the phases in our DFT code (96 atoms): 243 s on 8 vCPUs (AMD EPYC 9755).", "r²SCAN single points in our DFT code, with a search for lower electronic states (96 atoms): 856 s on 8 vCPUs (AMD EPYC 9755).", "the phases, bands and saddle relaxed again in PBEsol, in our DFT code, with steps from PET-MAD (96 atoms): 2,168 s on 8 vCPUs (Intel Xeon Platinum 8488C).", "tighter PBEsol relaxations of the phases in our DFT code (96 atoms): 289 s on 8 vCPUs (AMD EPYC 9755).", "PBEsol single points in our DFT code, with a search for lower electronic states (96 atoms): 186 s on 8 vCPUs (AMD EPYC 9755).", "the phases, bands and saddle relaxed again in LDA, in our DFT code, with steps from PET-MAD (96 atoms): 3,019 s on 8 vCPUs (AMD EPYC 9755).", "tighter LDA relaxations of the phases in our DFT code (96 atoms): 195 s on 8 vCPUs (AMD EPYC 9755).", "LDA single points in our DFT code, with a search for lower electronic states (96 atoms): 226 s on 8 vCPUs (AMD EPYC 9755).", "HSE06 single points in our DFT code, with a search for lower electronic states, 2 runs (96 atoms): 77 to 80 s each on one H100.", "r²SCAN+rVV10 single points in our DFT code, with a search for lower electronic states (96 atoms): 230 s on 8 vCPUs (AMD EPYC 9755)."]}